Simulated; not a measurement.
{"material": "amorphous Al₆₇Mg₂₄Si₉ oxide", "family": "silicate glasses and oxynitrides", "design": {"base": "Al", "second": "Mg", "second_percent": 24, "third": "Si", "third_percent": 9, "fourth": null, "fourth_percent": 0, "nitrogen": 0}, "nominal_atomic_percent": {"Al": 27.63, "Mg": 9.9, "O": 58.76, "Si": 3.71}, "method": "One cell of this glass, which learned potentials quenched from the melt and DFT then relaxed. One cell's values scatter about the glass's. Springs kept the hot anions from pairing. So fast a quench leaves more disorder than a real glass has, and the composition may really crystallise or unmix. VASP then calculated the cells in r²SCAN+rVV10 at one k-point, without spin. A cell counts as relaxed if no force is over 0.15 eV/Å. A learned potential proposes how the ions follow a strain or a field, and directions in which it slides are pinned. That can leave one cell's modulus a fifth too high. The moduli are Voigt's averages, an upper bound. Neighbours are counted within 1.32 times the cation's usual distance to its three nearest anions, and their means are over the cations. The mean bond length averages each kind of bond's median. The formation energy is from the elements' crystals and molecules, whose runs had their own cutoff and k-meshes, with no correction. The electrons' responses are plain r²SCAN's. The spectrum is of independent electrons on a finer mesh, with the empty bands raised by HSE06's shift. Tauc's line is fitted where α is 30,000 to 200,000 per cm, and no gap is given where it ends well below the cells' lowest transitions. The index is at 633 nm, from ε∞ in a finite field, with that spectrum's dispersion.", "check_against_measurements": {"summary": "Against measurements on dense films and bulk glasses of oxides and oxynitrides, this method's mean error, and its root-mean-square error in a change, were: density 1% low and 5% (45 cases); Young's modulus 18% low and 21% (29 cases); index 1% high and 3% (34 cases); dielectric constant κ 3% low and 37% (76 cases); Tauc gap 13% low and 23% (31 cases, and 1 with no value). Over amorphous materials of all sorts, they were 1% high and 2% for 50 bond lengths, and 1% high and 13% for 53 coordination numbers. No formation energy or thermal conductivity was compared.", "properties": {"density": {"bar": "met", "least_change_taken_as_resolved": "12%"}, "Young's modulus": {"bar": "missed, with an error in a change of 21% (23% among films), against a bar of 11% and 64% for predicting no change", "least_change_taken_as_resolved": "26%"}, "refractive index": {"bar": "missed, with an error in a change of 4.1% among films, against a bar of 3.5% and 19% for predicting no change", "least_change_taken_as_resolved": "7%"}, "dielectric constant κ": {"bar": "missed, with an error in a change of 37% (45% among films), against a bar of 15% and 90% for predicting no change", "least_change_taken_as_resolved": "57%"}, "Tauc gap": {"bar": "missed, with an error in a change of 23%, against a bar of 9% and 39% for predicting no change", "least_change_taken_as_resolved": "26%"}, "mean bond length": {"bar": "missed, with an error in a change of 2.7% among films, against a bar of 2% and 22% for predicting no change", "least_change_taken_as_resolved": "4%"}, "mean coordination number": {"bar": "missed, with an error in a change of 13% (15% among films), against a bar of 10% and 69% for predicting no change", "least_change_taken_as_resolved": "17%"}}}, "atoms_in_the_cell": {"Al": 28, "Mg": 10, "O": 60, "Si": 4}, "density_g_per_cm3": 2.967, "youngs_modulus_gpa": 116.683, "mean_coordination": 4.31, "mean_bond_length_angstrom": 1.827, "formation_energy_ev_per_atom": -3.145, "static_dielectric_constant": 7.942, "refractive_index": 1.647, "tauc_gap_ev": 5.349, "bulk_modulus_gpa": 74.69, "shear_modulus_gpa": 47.064, "electronic_dielectric_constant": 2.67, "hse06_gap_between_levels_at_gamma_ev": 5.224, "failures": [], "structure_from_the_learned_potential": {"cubic_cell_side_angstrom": 10.525, "positions_angstrom": {"Al": [[3.5, 9.151, 3.826], [5.091, 10.179, 6.31], [5.185, 2.236, 7.047], [0.463, 7.877, 2.954], [9.179, 6.008, 1.268], [10.364, 2.822, 5.198], [2.711, 7.388, 6.793], [6.644, 8.403, 4.466], [3.857, 4.194, 3.04], [5.733, 7.479, 7.686], [2.189, 6.309, 4.605], [6.683, 9.304, 10.036], [5.616, 1.937, 10.234], [4.596, 5.07, 8.045], [0.448, 9.306, 8.132], [5.604, 7.443, 1.959], [9.187, 0.532, 10.062], [3.115, 8.74, 1.149], [3.358, 1.355, 1.99], [7.862, 2.738, 8.769], [8.561, 7.255, 8.961], [1.471, 0.782, 0.003], [7.026, 5.233, 3.459], [7.997, 6.262, 6.046], [3.599, 5.708, 0.551], [3.347, 2.924, 9.719], [7.479, 3.137, 5.806], [8.629, 9.238, 1.933]], "Mg": [[0.125, 3.581, 10.102], [1.182, 6.863, 9.513], [9.126, 2.056, 2.264], [2.342, 4.091, 6.18], [6.628, 5.188, 10.361], [0.826, 0.052, 3.107], [8.196, 0.361, 6.733], [0.931, 4.519, 2.506], [5.91, 10.397, 1.898], [3.189, 9.737, 8.561]], "O": [[9.578, 2.029, 0.368], [9.787, 9.469, 6.79], [1.78, 6.004, 6.277], [6.133, 0.365, 10.5], [1.728, 2.372, 9.737], [4.144, 6.608, 7.36], [0.766, 5.15, 8.666], [2.845, 4.587, 1.704], [6.811, 3.196, 7.411], [7.006, 8.959, 2.65], [5.993, 2.493, 5.101], [4.715, 9.042, 7.589], [5.27, 5.89, 1.094], [2.795, 10.075, 10.419], [2.716, 7.185, 0.224], [3.994, 7.868, 2.581], [6.096, 5.841, 8.549], [0.077, 5.097, 0.859], [8.858, 6.008, 7.589], [4.119, 3.759, 6.986], [5.501, 8.511, 0.53], [2.988, 4.761, 4.387], [0.034, 9.029, 4.253], [5.135, 9.391, 4.734], [6.622, 1.62, 2.61], [6.343, 6.825, 3.532], [7.606, 4.785, 5.12], [6.806, 3.204, 10.117], [6.618, 7.357, 6.112], [8.187, 6.363, 10.401], [4.024, 2.375, 3.313], [4.008, 10.309, 2.358], [4.579, 2.011, 8.785], [3.883, 1.027, 6.302], [2.871, 7.907, 5.051], [1.761, 10.522, 7.274], [8.317, 9.611, 0.218], [8.32, 1.043, 8.631], [10.125, 7.96, 9.047], [6.286, 0.716, 6.892], [1.698, 8.934, 2.293], [0.254, 10.466, 9.55], [7.127, 8.308, 8.633], [9.53, 7.673, 1.97], [1.653, 1.25, 1.723], [9.162, 7.194, 5.193], [9.305, 3.675, 8.606], [1.472, 2.21, 5.754], [2.337, 0.008, 4.522], [9.492, 0.126, 2.434], [7.957, 9.499, 5.112], [1.928, 8.212, 8.118], [0.995, 6.302, 3.373], [8.161, 4.978, 2.229], [10.387, 4.244, 6.243], [8.838, 2.043, 5.664], [3.723, 4.657, 9.589], [5.655, 4.121, 3.16], [4.168, 2.289, 0.696], [10.421, 3.045, 3.472]], "Si": [[9.407, 8.777, 5.351], [5.677, 2.487, 3.535], [10.056, 4.816, 7.713], [2.282, 0.79, 5.958]]}}, "structure_relaxed_by_dft": {"cubic_cell_side_angstrom": 10.504, "positions_angstrom": {"Al": [[3.499, 9.139, 3.827], [5.096, 10.161, 6.3], [5.181, 2.236, 7.033], [0.457, 7.863, 2.942], [9.16, 5.995, 1.268], [10.347, 2.816, 5.192], [2.702, 7.373, 6.781], [6.628, 8.377, 4.457], [3.851, 4.185, 3.023], [5.725, 7.459, 7.666], [2.191, 6.298, 4.595], [6.667, 9.289, 10.0], [5.601, 1.938, 10.226], [4.594, 5.061, 8.025], [0.451, 9.293, 8.119], [5.585, 7.423, 1.955], [9.167, 0.531, 10.05], [3.103, 8.73, 1.15], [3.341, 1.352, 1.988], [7.853, 2.734, 8.76], [8.547, 7.241, 8.944], [1.466, 0.783, 0.001], [7.007, 5.214, 3.447], [7.984, 6.237, 6.03], [3.587, 5.694, 0.544], [3.335, 2.923, 9.692], [7.468, 3.123, 5.797], [8.602, 9.219, 1.931]], "Mg": [[0.129, 3.579, 10.083], [1.185, 6.861, 9.499], [9.121, 2.055, 2.256], [2.346, 4.081, 6.169], [6.615, 5.175, 10.342], [0.814, 0.055, 3.095], [8.184, 0.352, 6.725], [0.921, 4.51, 2.504], [5.89, 10.358, 1.888], [3.193, 9.718, 8.548]], "O": [[9.553, 2.037, 0.362], [9.772, 9.448, 6.777], [1.774, 5.989, 6.264], [6.111, 0.362, 10.478], [1.719, 2.368, 9.71], [4.136, 6.598, 7.347], [0.779, 5.144, 8.653], [2.829, 4.572, 1.691], [6.804, 3.194, 7.401], [6.988, 8.934, 2.651], [5.973, 2.487, 5.103], [4.717, 9.025, 7.579], [5.255, 5.867, 1.1], [2.795, 10.064, 10.401], [2.721, 7.179, 0.217], [3.98, 7.857, 2.58], [6.093, 5.832, 8.533], [0.083, 5.094, 0.855], [8.844, 6.005, 7.574], [4.119, 3.753, 6.964], [5.5, 8.485, 0.526], [2.989, 4.752, 4.375], [0.034, 9.017, 4.239], [5.126, 9.372, 4.727], [6.586, 1.595, 2.607], [6.324, 6.803, 3.524], [7.597, 4.764, 5.102], [6.795, 3.198, 10.106], [6.606, 7.333, 6.092], [8.172, 6.345, 10.38], [3.994, 2.365, 3.318], [3.991, 10.285, 2.349], [4.575, 2.017, 8.769], [3.884, 1.022, 6.292], [2.858, 7.899, 5.044], [1.753, 0.002, 7.263], [8.295, 9.591, 0.216], [8.314, 1.043, 8.613], [10.108, 7.948, 9.031], [6.284, 0.72, 6.886], [1.673, 8.92, 2.264], [0.252, 10.442, 9.538], [7.123, 8.295, 8.603], [9.498, 7.654, 1.972], [1.638, 1.253, 1.718], [9.14, 7.171, 5.169], [9.287, 3.68, 8.596], [1.476, 2.212, 5.743], [2.335, 0.009, 4.505], [9.466, 0.131, 2.423], [7.935, 9.478, 5.105], [1.931, 8.201, 8.107], [0.99, 6.29, 3.369], [8.151, 4.953, 2.225], [10.357, 4.236, 6.228], [8.826, 2.027, 5.652], [3.717, 4.652, 9.564], [5.644, 4.098, 3.15], [4.147, 2.286, 0.698], [10.405, 3.039, 3.465]], "Si": [[9.388, 8.757, 5.339], [5.649, 2.467, 3.539], [10.042, 4.815, 7.699], [2.283, 0.789, 5.945]]}}, "run_times": ["melt and quench on the learned potential PET-MAD-S 1.6 (with VASP's single points, to correct its pressure), 6 runs (99 to 102 atoms): 6,591 to 8,798 s each on 4 vCPUs (AMD EPYC).", "r²SCAN+rVV10 relaxation in VASP, 6 runs (99 to 102 atoms): 262 to 498 s each on 16 vCPUs (AMD EPYC).", "r²SCAN response to a field in VASP, 4 runs (99 to 102 atoms): 546 to 720 s each on 16 vCPUs (AMD EPYC).", "r²SCAN+rVV10 force constants in VASP, 4 runs (99 to 102 atoms): 366 to 611 s each on 16 vCPUs (AMD EPYC, Intel Xeon).", "r²SCAN+rVV10 elastic constants in VASP, 6 runs (99 to 102 atoms): 682 to 963 s each on 16 vCPUs (AMD EPYC, Intel Xeon).", "HSE06 levels in VASP, 4 runs (99 to 102 atoms): 93 to 1,022 s each on 16 vCPUs (AMD EPYC, Intel Xeon).", "r²SCAN optical spectrum in VASP, 4 runs (99 to 102 atoms): 429 to 587 s each on 16 vCPUs (AMD EPYC)."]}